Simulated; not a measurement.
{"formula": "Ca2Au2AsP", "space_group": "P-6m2", "property": "band gap", "method": {"name": "HSE06, without phonons or spin–orbit coupling, but for the values that name the coupling", "program": "dft", "known_error": "In our tests HSE06 closed several narrow gaps, of up to 0.3 eV, and an optical one of 0.75 eV. A zero can also be false where the real crystal has a lower symmetry."}, "values": {"band_gap_eV": 0.0, "band_gap_with_spin_orbit_eV": 0.0}, "structure": {"cell": {"a": 4.342, "c": 7.943}, "sites": [["Ca", "2g", 0, 0, 0.2454], ["Au", "1c", "1/3", "2/3", 0], ["Au", "1f", "2/3", "1/3", 0.5], ["As", "1d", "1/3", "2/3", 0.5], ["P", "1e", "2/3", "1/3", 0]], "relaxed_in": "r²SCAN", "starting_structure": "a calculated one from the Open Quantum Materials Database"}, "ground_state": {"method": "r²SCAN", "program": "dft", "energy_above_hull_meV_per_atom": 9, "band_gap_eV": 0.0, "band_gap_with_spin_orbit_eV": 0.0, "magnetic_order": "none"}, "notes_on_the_results": {"notes": ["The valence and conduction bands overlap, by at least 0.21 eV.", "When HSE06 is made self-consistent with spin–orbit coupling, any gap is still under 0.05 eV."]}, "run_times": {"this_property": ["HSE06 single point with band energies (6 atoms, 144 k-points, bands at 7 k-points): 80 s on 16 vCPUs (AMD EPYC).", "HSE06+SOC single point with band energies (6 atoms, 144 k-points, bands at 2 k-points): 3.3 min on 16 vCPUs (AMD EPYC).", "Together these used 74 vCPU-minutes."]}}